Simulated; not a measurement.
{"property": "core-level binding energies and their shifts (XPS)", "surface": "amorphous SiO₂ with 4.1 OH per nm²", "species": "Hf(OiPr)4 (tetraisopropoxohafnium), after a reaction on the surface. It is split into C9H21HfO3 (bonded to the surface's O) and C3H7O (bonded to the surface's Si). Within the adsorbate 1 Hf–O bond opened. Within the slab 1 Si–O bond opened.", "structure_from": "r²SCAN+rVV10 in our DFT code relaxed it, after a search with a learned potential. That search was for the whole adsorbate and met this product on the way, so other products may lie lower, and the barrier to it wasn't calculated. In that functional it lies at -1.93 eV from the clean slab and the free adsorbate.", "series": ["Core levels of the products of the adsorption of compounds of Hf on amorphous SiO₂ with 4.1 OH per nm², changing the ligands", "Core levels of the products of the adsorption of Hf(OiPr)4 on hydroxylated amorphous oxides, changing the oxide", "Core levels of the products of the adsorption of Hf(OiPr)4 on the metals, nitrides and oxides that meet in selective deposition, changing the surface", "Core levels of the products of the adsorption of Hf(OiPr)4 on amorphous SiO₂, changing how the surface is ended"], "slab": "The slab was cut from a glass that the learned potential PET-MAD-S 1.6 quenched from the melt, and that r²SCAN+rVV10 relaxed to zero stress. Its lower part is held, and the cut bonds there are capped with H or OH. That potential chose which silanols to condense, and annealed the top, and r²SCAN+rVV10 then chose among several forms. The cell holds 2 copies of that patch, and the counts and areas in its description are for one. Here its cell has 124 O, 58 Si, 52 H, Hf and 12 C in all, on 2.90 nm², which makes 0.34 of the added species per nm². This is one patch of 1.5 nm² of one glass, whose sites differ from each other and from other patches'. It has strained small rings, and hollows about 5 Å deep. The clean face is metastable, as a rearranged form of a slab of 101 atoms lies about 1.6 eV lower in r²SCAN+rVV10.", "definition": "A binding energy is the energy that takes one electron out of that atom's core shell, with the other electrons relaxed and the nuclei held, as in the main line of an X-ray photoelectron spectrum (XPS). It counts from the clean face's vacuum level, with the substrate's own lines held where they are on the clean face, as spectra are aligned in practice. A measured spectrum counts from the sample's Fermi level, and so lies several eV lower, so it's the distances between the lines here, the substrate's included, that compare with one. A shift is this line less the other, so that a positive one is a higher binding energy. Its initial-state part is the change in the depth of the shell's Kohn–Sham level without a hole, and its final-state part is the rest, which is negative where the hole is better screened. Satellites, multiplets and vibrations are left out.", "method": "Plane-wave PAW DFT in VASP 6.6.1, in r²SCAN, HSE06 and PBEsol, all on that one structure, with a cutoff of 450 eV, real-space projectors, Gaussian smearing of 0.05 eV, the Γ point, and the Coulomb kernel cut off across the vacuum. The PAW files are O, Si_GW, H, Hf_sv_GW and C. Each energy is the difference of two self-consistent total energies, with and without the hole (ΔSCF). The hole is spherical and has no spin, and the rest of the core is frozen. The runs have no spin. The electron leaves the slab. Our own classical correction turns the thin slab, with a hole in every cell, into a thick solid with one hole. It treats the hole as a charge in a layered dielectric (after Komsa and Pasquarello, Phys. Rev. Lett. 110, 095505, 2013), whose permittivity is the slab's own answer to a field in r²SCAN. With a hole the bands' fillings are held, with few or no empty bands, so VASP's warnings of too few bands and of their order are expected. The energy is minimised until a step gains under 3 meV, or for at most 16 steps (twice, if those still gain over 30), in PBEsol from the ground state's orbitals, and then in each other functional from the last one's. That aims at the state which grows out of the ground state, though where the hole pulls an empty level down, electrons can drift into it. Charges are Bader's, from critic2, and count the hole's own. They're only a rough guide to a shift, since a hole makes its atom's basin swell, and the border between two atoms of one element moves easily. So a species' gain of Bader electrons overstates what the hole draws from the slab, most of all where its atom is bonded to the surface. A bond here is a distance within about 0.4 Å of the sum of two covalent radii.", "scale": "The calculation gives only differences, so each functional is made to match one measured line of each element, which no shift depends on: Hf 4f7/2 at 14.2 eV from the Fermi level in hafnium (as given by the X-Ray Data Booklet), with HSE06 made to match r²SCAN on HfCl4 gas instead; O 1s at 539.9 eV in H2O gas (as given by Ozaki et al., 2016); C 1s at 290.84 eV in CH4 gas (as given by Wang and Chong, 2025); Si 2p3/2 at 107.1 eV in SiH4 gas (our estimate from the 107.3 eV that Ozaki et al., 2016 give for Si 2p, which we take for the doublet's centre). ", "known_errors": "Our lab check was on OH, water and small molecules on oxides, half of them on TiO₂. r²SCAN missed 14 measured shifts between two lines of one element in one sample by 0.30 eV on average, or 11% of their mean size (HSE06 by 0.31 eV and PBEsol by 0.29 eV), and by 1.1 at most, and had the right sign in 14 of the 14 of 0.2 eV or more. It missed 4 distances between lines of unlike elements by 0.34 eV on average, or 0.16% (HSE06 by 0.26 eV and PBEsol by 0.53 eV), and by 0.5 at most. That met our own marks. It had no case like this one, with such a species on this sort of substrate, so these values' errors may be larger. A transition metal's own line in a compound is less sure: r²SCAN missed 6 measured shifts of Ti, Cr, Fe and Co between gases by 0.45 eV on average, or 18% (HSE06 by 0.30 eV). The scale of Hf is set in a metallic crystal, and carries over to other materials less well. On such scales r²SCAN's binding energies of gases were off from measurements by -0.1 to +0.1 eV for Sn, -1.2 to -0.3 eV for Ti, -1.1 to -0.3 eV for Cr, +0.3 to +0.4 eV for Fe and +0.2 to +0.9 eV for Co (at most 0.3%), and no other element was tested. A distance between such a line and another element's has that error too, and shifts between like compounds should be surer. On the molecules by which we chose the PAW files, r²SCAN's shifts differed on average from those of all-electron PySCF, whose whole core relaxes, by 0.04 eV for Hf (2%; 3 molecules; 0.25 eV in the final-state part alone), 0.03 eV for O (2%; 8 molecules; 0.05 eV in the final-state part alone), 0.05 eV for C (1%; 10 molecules; 0.03 eV in the final-state part alone) and 0.18 eV for Si (7%; 6 molecules; 0.11 eV in the final-state part alone). In tests on a few insulators and semiconductors, a line moved by 0.03 eV on average and 0.16 at most with the holes twice as far apart, at the same coverage (21 holes, in PBEsol); by 0.03 eV on average and 0.10 at most with a thicker slab (9 holes, in PBEsol); by 0.01 eV on average and 0.08 at most with a finer k-mesh (15 holes, in PBEsol); by 0.03 eV on average and 0.13 at most with a cutoff of 600 eV and exact projectors (9 holes, in r²SCAN). Between our thin slabs of one compound, the distance of the substrate's own lines from each other varies by up to about 0.4 eV (0.7 in SrTiO₃). No shift of a surface species from a free molecule was checked against measurements, and such a one also has the error of the face's vacuum level. The lines are for this coverage, and include the field of the species in the other cells. In three PBEsol tests outside metals, a quarter of the coverage moved a line by 0.14 to 0.37 eV, or 14 to 27% of the species' change to the vacuum level. A line also depends on its structure: bonds 0.02 Å shorter moved one molecule's Hf 4f by 0.22 eV.", "substrate": {"about": "Its own lines are of a hole on one atom near the clean slab's middle, which is only 5 Å under its outermost atoms, moved by their initial-state shifts to the mean of that element's atoms there.", "binding_energy_eV": {"Si 2p3/2": {"r²SCAN": 108.86, "HSE06": 108.91, "PBEsol": 108.59}, "O 1s": {"r²SCAN": 538.2, "HSE06": 538.17, "PBEsol": 538.16}}, "standard_deviation_of_those_atoms'_levels_in_r²SCAN_eV": {"Si": 0.18, "O": 0.16}, "electronic_permittivity_in_the_slab's_middle_in_r²SCAN": 2.3, "change_of_the_vacuum_level_from_the_clean_face's_in_r²SCAN_eV": -0.34}, "lines": [{"line": "Hf 4f7/2", "atom": "Hf1", "which_is": "Hf in C12H28HfO4, bonded to 4 O, and to O of the surface", "atoms_like_it_with_itself": 1, "bond_lengths_ang": {"O": [1.91, 1.93, 1.94, 2.47], "surface O": [2.02]}, "height_over_the_clean_face's_outermost_heavy_atom_ang": 0.6, "binding_energy_eV": {"r²SCAN": 21.29, "HSE06": 21.31, "PBEsol": 20.94}, "shifts": [{"from": "free Hf(OiPr)4's Hf bonded to 4 O", "eV": {"r²SCAN": 0.08, "HSE06": 0.08, "PBEsol": 0.04}, "initial-state_part_in_r²SCAN_eV": 0.61, "final-state_part_in_r²SCAN_eV": -0.53}], "in_r²SCAN": {"bader_charge_without_and_with_the_hole_e": [2.6, 2.75], "species'_gain_of_bader_electrons_with_the_hole": 0.19, "correction_for_the_hole's_images_already_included_eV": 1.54}}, {"line": "O 1s", "atom": "O2", "which_is": "O in C12H28HfO4, bonded to C and Hf, and to Si of the surface", "atoms_like_it_with_itself": 1, "bond_lengths_ang": {"C": [1.48], "Hf": [2.47], "surface Si": [1.64]}, "height_over_the_clean_face's_outermost_heavy_atom_ang": -0.1, "binding_energy_eV": {"r²SCAN": 538.06, "HSE06": 538.07, "PBEsol": 538.11}, "shifts": [{"from": "the substrate's own line", "eV": {"r²SCAN": -0.14, "HSE06": -0.1, "PBEsol": -0.06}, "initial-state_part_in_r²SCAN_eV": 0.17, "final-state_part_in_r²SCAN_eV": -0.31}, {"from": "free Hf(OiPr)4's O bonded to C and Hf", "eV": {"r²SCAN": 1.66, "HSE06": 1.69, "PBEsol": 1.58}, "initial-state_part_in_r²SCAN_eV": 1.92, "final-state_part_in_r²SCAN_eV": -0.26}], "in_r²SCAN": {"bader_charge_without_and_with_the_hole_e": [-1.4, -0.81], "species'_gain_of_bader_electrons_with_the_hole": 0.16, "correction_for_the_hole's_images_already_included_eV": 1.48}}, {"line": "C 1s", "atom": "C3", "which_is": "C in C12H28HfO4, bonded to H, O and 2 C", "atoms_like_it_with_itself": 3, "bond_lengths_ang": {"H": [1.1], "O": [1.41], "C": [1.52, 1.52]}, "height_over_the_clean_face's_outermost_heavy_atom_ang": 3.4, "binding_energy_eV": {"r²SCAN": 291.69, "HSE06": 291.75, "PBEsol": 291.71}, "shifts": [{"from": "free Hf(OiPr)4's C bonded to H, O and 2 C", "eV": {"r²SCAN": -0.09, "HSE06": -0.09, "PBEsol": -0.11}, "initial-state_part_in_r²SCAN_eV": 0.37, "final-state_part_in_r²SCAN_eV": -0.46}], "in_r²SCAN": {"bader_charge_without_and_with_the_hole_e": [0.59, -0.51], "species'_gain_of_bader_electrons_with_the_hole": 0.08, "range_of_the_like_atoms'_initial-state_shifts_from_this_one_eV": [-0.48, 0.02], "correction_for_the_hole's_images_already_included_eV": 1.67}}, {"line": "C 1s", "atom": "C4", "which_is": "C in C12H28HfO4, bonded to H, O and 2 C", "atoms_like_it_with_itself": 1, "bond_lengths_ang": {"H": [1.09], "O": [1.48], "C": [1.51, 1.51]}, "height_over_the_clean_face's_outermost_heavy_atom_ang": 0.9, "binding_energy_eV": {"r²SCAN": 292.14, "HSE06": 292.24, "PBEsol": 292.11}, "shifts": [{"from": "free Hf(OiPr)4's C bonded to H, O and 2 C", "eV": {"r²SCAN": 0.37, "HSE06": 0.4, "PBEsol": 0.29}, "initial-state_part_in_r²SCAN_eV": 0.95, "final-state_part_in_r²SCAN_eV": -0.58}], "in_r²SCAN": {"bader_charge_without_and_with_the_hole_e": [0.41, -0.6], "species'_gain_of_bader_electrons_with_the_hole": 0.11, "correction_for_the_hole's_images_already_included_eV": 1.52}}, {"line": "O 1s", "atom": "O5", "which_is": "O in C12H28HfO4, bonded to C and Hf", "atoms_like_it_with_itself": 1, "bond_lengths_ang": {"C": [1.41], "Hf": [1.94]}, "height_over_the_clean_face's_outermost_heavy_atom_ang": 0.4, "binding_energy_eV": {"r²SCAN": 535.71, "HSE06": 535.68, "PBEsol": 535.83}, "shifts": [{"from": "the substrate's own line", "eV": {"r²SCAN": -2.49, "HSE06": -2.49, "PBEsol": -2.33}, "initial-state_part_in_r²SCAN_eV": -1.84, "final-state_part_in_r²SCAN_eV": -0.65}, {"from": "free Hf(OiPr)4's O bonded to C and Hf", "eV": {"r²SCAN": -0.69, "HSE06": -0.7, "PBEsol": -0.7}, "initial-state_part_in_r²SCAN_eV": -0.09, "final-state_part_in_r²SCAN_eV": -0.6}], "in_r²SCAN": {"bader_charge_without_and_with_the_hole_e": [-1.24, -0.71], "species'_gain_of_bader_electrons_with_the_hole": 0.11, "correction_for_the_hole's_images_already_included_eV": 1.52}}, {"line": "O 1s", "atom": "O6", "which_is": "O in C12H28HfO4, bonded to C and Hf", "atoms_like_it_with_itself": 2, "bond_lengths_ang": {"C": [1.41], "Hf": [1.93]}, "height_over_the_clean_face's_outermost_heavy_atom_ang": 2.3, "binding_energy_eV": {"r²SCAN": 536.25, "HSE06": 536.24, "PBEsol": 536.37}, "shifts": [{"from": "the substrate's own line", "eV": {"r²SCAN": -1.96, "HSE06": -1.93, "PBEsol": -1.8}, "initial-state_part_in_r²SCAN_eV": -1.38, "final-state_part_in_r²SCAN_eV": -0.58}, {"from": "free Hf(OiPr)4's O bonded to C and Hf", "eV": {"r²SCAN": -0.16, "HSE06": -0.14, "PBEsol": -0.16}, "initial-state_part_in_r²SCAN_eV": 0.36, "final-state_part_in_r²SCAN_eV": -0.52}], "in_r²SCAN": {"bader_charge_without_and_with_the_hole_e": [-1.22, -0.7], "species'_gain_of_bader_electrons_with_the_hole": 0.1, "range_of_the_like_atoms'_initial-state_shifts_from_this_one_eV": [0.0, 0.06], "correction_for_the_hole's_images_already_included_eV": 1.61}}, {"line": "C 1s", "atom": "C7", "which_is": "C in C12H28HfO4, bonded to 3 H and C", "atoms_like_it_with_itself": 8, "bond_lengths_ang": {"H": [1.09, 1.09, 1.09], "C": [1.52]}, "height_over_the_clean_face's_outermost_heavy_atom_ang": 4.2, "binding_energy_eV": {"r²SCAN": 290.05, "HSE06": 290.07, "PBEsol": 290.05}, "shifts": [{"from": "free Hf(OiPr)4's C bonded to 3 H and C", "eV": {"r²SCAN": -0.12, "HSE06": -0.12, "PBEsol": -0.14}, "initial-state_part_in_r²SCAN_eV": 0.3, "final-state_part_in_r²SCAN_eV": -0.42}], "in_r²SCAN": {"bader_charge_without_and_with_the_hole_e": [0.04, -1.11], "species'_gain_of_bader_electrons_with_the_hole": 0.07, "range_of_the_like_atoms'_initial-state_shifts_from_this_one_eV": [-0.43, 0.52], "correction_for_the_hole's_images_already_included_eV": 1.7}}, {"line": "Si 2p3/2", "atom": "Si8", "which_is": "surface Si bonded to 3 O, and to O of the species", "atoms_like_it_with_itself": 1, "bond_lengths_ang": {"O": [1.61, 1.62, 1.63], "species O": [1.64]}, "height_over_the_clean_face's_outermost_heavy_atom_ang": -1.6, "binding_energy_eV": {"r²SCAN": 108.8, "HSE06": 108.86, "PBEsol": 108.54}, "shifts": [{"from": "the substrate's own line", "eV": {"r²SCAN": -0.06, "HSE06": -0.05, "PBEsol": -0.04}, "initial-state_part_in_r²SCAN_eV": -0.04, "final-state_part_in_r²SCAN_eV": -0.02}], "in_r²SCAN": {"bader_charge_without_and_with_the_hole_e": [3.23, 3.48], "correction_for_the_hole's_images_already_included_eV": 1.42}}, {"line": "O 1s", "atom": "O9", "which_is": "surface O bonded to Si, and to Hf of the species", "atoms_like_it_with_itself": 1, "bond_lengths_ang": {"Si": [1.58], "species Hf": [2.02]}, "height_over_the_clean_face's_outermost_heavy_atom_ang": -0.7, "binding_energy_eV": {"r²SCAN": 536.11, "HSE06": 536.11, "PBEsol": 536.15}, "shifts": [{"from": "the substrate's own line", "eV": {"r²SCAN": -2.09, "HSE06": -2.06, "PBEsol": -2.01}, "initial-state_part_in_r²SCAN_eV": -1.58, "final-state_part_in_r²SCAN_eV": -0.51}], "in_r²SCAN": {"bader_charge_without_and_with_the_hole_e": [-1.51, -0.85], "correction_for_the_hole's_images_already_included_eV": 1.46}}], "agreement_of_the_functionals": {"shifts_whose_sign_they_agree_on": 8, "shifts_whose_sign_they_disagree_on": 0, "other_shifts_within_0.1_eV_of_zero_in_one_or_more": 4, "their_mean_span": "0.07 eV, or 8% of the shifts' mean size"}, "clean_face's_top_atoms'_binding_energies_in_r²SCAN_eV": ["O bonded to H and Si, 0.0 Å deep: 537.80", "O bonded to H and Si, 0.4 Å deep: 538.92", "Si bonded to 4 O, 1.7 Å deep: 108.88", "O bonded to 2 Si, 2.8 Å deep: 538.15"], "structure": {"about": "In Å, with z along the outward normal. The atoms with lines are numbered, and the rest of the species and the slab's nearest atoms follow.", "cell_ang": [[16.904, 0.0, 0.0], [-0.008, 17.164, 0.0], [0.0, 0.0, 26.0]], "atoms": ["Hf1 0.00 0.00 0.00", "O2 0.81 2.23 -0.69", "C3 -1.23 0.52 2.88", "C4 1.02 3.25 0.36", "O5 1.92 -0.24 -0.19", "O6 -0.41 0.73 1.75", "C7 -0.71 -0.67 3.67", "Si8 1.53 2.16 -2.15", "O9 -1.44 0.58 -1.29", "C -2.67 0.34 2.44", "H -3.34 0.24 3.30", "H -2.76 -0.57 1.83", "H -3.00 1.19 1.84", "H -1.16 1.42 3.50", "H -0.76 -1.57 3.06", "H -1.31 -0.83 4.57", "H 0.32 -0.51 3.96", "C 4.06 -0.33 0.87", "C 3.07 -1.04 -0.04", "C 2.71 -2.41 0.50", "H 4.30 0.66 0.47", "H 4.99 -0.90 0.95", "H 3.63 -0.21 1.87", "H 3.52 -1.15 -1.03", "H 2.04 -2.93 -0.19", "H 2.18 -2.30 1.45", "H 3.60 -3.02 0.65", "C 2.49 3.63 0.48", "C 0.12 4.43 0.11", "H 2.84 4.17 -0.40", "H 3.11 2.74 0.61", "H 2.61 4.27 1.35", "H 0.71 2.73 1.27", "H 0.38 4.95 -0.82", "H -0.92 4.12 0.04", "H 0.22 5.15 0.93", "C -2.30 -3.21 -0.79", "C -0.88 -3.15 -0.25", "C -0.70 -4.07 0.94", "O -0.58 -1.82 0.10", "H -2.43 -2.49 -1.61", "H -2.98 -2.96 0.03", "H -2.53 -4.21 -1.15", "H -0.19 -3.46 -1.05", "H 0.32 -4.01 1.32", "H -0.89 -5.10 0.66", "H -1.39 -3.78 1.74", "Si -2.18 1.56 -2.29", "O 3.13 2.05 -2.05", "O 1.26 3.53 -2.99", "O 0.90 0.80 -2.82", "H -4.58 -2.46 -0.87", "O -2.19 3.12 -1.84", "O 5.13 -3.00 -1.40", "H 2.84 6.72 -0.16", "H 5.72 -2.28 -1.66", "O -1.43 1.47 -3.76", "O -3.76 1.17 -2.39", "O 5.54 1.12 -1.83", "H -3.94 0.25 -2.18", "O 1.60 6.17 -2.88", "O -5.32 -1.84 -0.90", "O 3.33 6.84 -0.97", "O -3.45 -5.52 -3.48", "H 2.66 -5.67 -0.68", "O -2.75 5.64 -1.64", "O -2.51 -3.16 -4.50", "H -1.54 6.95 -1.96", "Si -0.19 0.47 -4.00", "Si 4.46 1.71 -2.87", "O 4.30 -5.47 -1.11"]}, "run_times": ["the ground state of a slab in VASP, in PBEsol and then r²SCAN and then HSE06, with its answer to a field (247 atoms): 8,072 s on 16 vCPUs (Intel Xeon).", "a core hole of a slab in VASP, in PBEsol and then r²SCAN and then HSE06, 9 runs (247 atoms): 3,733 to 7,737 s each on 16 vCPUs (AMD EPYC, Intel Xeon)."]}